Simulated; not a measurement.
{"formula": "NaScVF6", "space_group": "P4_2nm", "property": "Bader charges", "method": {"name": "r²SCAN+U (U = 1 eV on V), with Bader's analysis of the density", "program": "our DFT code", "known_error": "In our tests on over 100 crystals, our DFT code's and VASP's mean charges of an element differed by 0.01 e in the median, and by about 0.3 e at most, in perchlorates, where our DFT code's match a calculation with all the electrons."}, "notes": ["A Bader charge is not an oxidation state: in a salt it's usually smaller, and in an alloy it also counts how the atoms share the space.", "Our own script averages the atoms' charges, and gives any maximum of the density on a bond between two like atoms of a non-metal or metalloid to those atoms.", "The remaining notes are on the crystal's structure and ground state.", "In our tests on five chlorides and bromides, the gap in r²SCAN with a U was up to 1.5 eV too narrow. We have tested no fluoride, whose gap may be several eV too narrow.", "r²SCAN+U can choose the wrong magnetic order, or give one to a crystal that really has none."], "caution": "The crystal's structure or ground state is in some doubt; see the notes after the results.", "structure": {"cell": {"a": 4.915, "c": 9.778}, "sites": [["Na", "2a", 0, 0, 0], ["Sc", "2a", 0, 0, 0.3335], ["V", "2a", 0, 0, 0.6688], ["F", "4c", 0.1824, 0.1824, 0.4963], ["F", "4c", 0.201, 0.201, 0.1841], ["F", "4c", 0.2088, 0.2088, 0.8231]], "relaxed_in": "r²SCAN+U (U = 1 eV on V)", "starting_structure": "a calculated one from the Alexandria database"}, "values": {"mean_charges_e": {"Na": 0.91, "Sc": 2.25, "V": 1.64, "F": -0.8}, "mean_basin_volumes_Å3": {"Na": 7.7, "Sc": 8.2, "V": 10.7, "F": 15.2}}, "ground_state": {"method": "r²SCAN+U", "program": "our DFT code", "energy_above_hull_meV_per_atom": 8, "magnetic_order": "ferromagnetic", "kind_of_order_is_decided_in_this_method": false}, "notes_on_the_results": {"notes": ["The remaining notes are on the crystal's structure and ground state.", "The magnetic order is undecided, since the lowest states are too close to rank with confidence.", "The gap depends on the order: in r²SCAN+U and on the same k-points, another state, with opposed spins and no net moment, has a gap that is 0.05 eV wider."]}, "run_times": {"this_property": ["Our DFT code, r²SCAN+U single point with Bader charges (18 atoms, 192 k-points, spin-polarised): 42 s on 16 vCPUs (Intel Xeon)."]}}